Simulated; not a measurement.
{"material": "amorphous Pr₂Zr₂O₇ on 4H-SiC", "family": "amorphous insulators on GaN and silicon carbide", "design": {"channel": "4H-SiC", "host": "Zr", "guest": "Pr", "share": 0.5, "nitrogen": 0}, "what": "band alignment of amorphous Pr₂Zr₂O₇ on 4H-SiC(0001)", "method": "The line-up is the mean of 10 stacks in r²SCAN, and the insulator's edges are the median of 6 vibrating cells in dielectric-dependent PBE0. All were quenched with the learned potential PET-MAD. The channel's edges are HSE06's, with spin–orbit coupling. The code is our DFT code, but for the channel's lattice and spin–orbit shift and the permittivity, which are VASP's. The interfaces are abrupt, with no interlayer. A stack has a gap if r²SCAN gives it over 0.3 eV at its one k-point. The others are averaged in, and the barriers are unsound if they are the majority. The optical permittivity is from r²SCAN in VASP.", "check_against_measurements": {"summary": "Barriers for holes were compared with 18 photoemission values from three groups, mostly of simple oxides on GaN. A change of insulator within one group's values was 0.63 eV off, against 1.03 eV for predicting no change, but among the metal oxides alone it was hardly better than predicting no change. Barriers for electrons failed the same check (1.6 eV off, no better than no change), and oxynitrides, the interface's own dipole and the other properties are unchecked.", "properties": {"barrier for holes": {"bar": "missed, with an error in a change of 0.63 eV, where 0.5 was allowed and predicting no change gives 1.03", "least_change_taken_as_resolved": "0.65 eV"}}, "failed": {"barrier for electrons": "an error in a change of 1.63 eV, against a bar of 0.50 and 1.60 for predicting no change"}}, "known_limit": "Against 12 measured cases on GaN and SiC, ten of this method's conduction edges were within about 0.8 eV, as often high as low. MgO's was about 3 eV too low, and that of an oxide of Al and Ti 1.5 eV too high. So a change in the barrier for electrons between insulators was no better than predicting none. Where our DFT code holds a lanthanide's 4f shell in the core, it uses pslibrary's PAW files with an added f projector. That projector was set by agreement with VASP, so a repeat in VASP isn't wholly independent.", "caveats": ["The learned potential treated Pr as La. DFT has Pr with its 4f shell in the core, so the edges leave out any 4f levels.", "By our own rule, a cell is partly crystallised if its cations' strongest Bragg peak is over half a perfect crystal's. Glassy ones have 0.15 to 0.4 of it, and some lie between.", "The hybrid's gaps of these glasses can miss those of real films by about 2 eV either way. Silica's is 9.9 eV against a measured 8.9 (Afanas'ev and Stesmans, 2000), and MgO's barriers on GaN are 2.3 eV for holes and 0.1 for electrons, against a measured 1.2 and 2.8 (Supardan and colleagues, 2019)."], "percent_of_stacks_with_a_gap": 100.0, "channel_gap_ev": 3.137, "values": {"electron_barrier_ev": 0.337, "hole_barrier_ev": 2.08, "insulator_gap_ev": 5.554, "density_g_cm3": 5.967, "optical_permittivity": 4.306}, "standard_errors_of_sampling": {"electron_barrier_ev": 0.112, "hole_barrier_ev": 0.09, "insulator_gap_ev": 0.083, "density_g_cm3": 0.056, "optical_permittivity": 0.048}, "partly_crystallised_but_counted_with_the_rest": {"stacks": "1 of 10", "cells_of_the_glass": "1 of 6"}, "definitions": "The barrier for holes is the channel's valence edge less the insulator's, and that for electrons is the insulator's conduction edge less the channel's. By our own rule, the glass's valence edge passes over one filled level for every 20 anions, which in oxides usually puts it 0.2 to 0.7 eV under the highest, and with nitrogen can put it further. Its conduction edge passes over up to as many empty levels that are spread over fewer than ten atoms.", "run_times": ["r²SCAN and HSE06 on the channel's crystal in our DFT code (8 atoms): 8 s on 16 vCPUs (Intel Xeon).", "melt, quench and vibrations of the glass with PET-MAD, 6 runs (99 atoms): 1,091 to 2,233 s each on 4 vCPUs (AMD EPYC, Intel Xeon).", "r²SCAN relaxation of the glass in our DFT code, 6 runs (99 atoms): 152 to 2,165 s each on 16 vCPUs (AMD EPYC, Intel Xeon).", "levels of the glass in our DFT code, once with HSE06 and twice with dielectric-dependent PBE0, 6 runs (99 atoms): 219 to 411 s each on 16 vCPUs (AMD EPYC, Intel Xeon).", "melt and quench of the insulator on the channel with PET-MAD, 10 runs (268 atoms): 625 to 1,461 s each on 16 vCPUs (AMD EPYC, Intel Xeon).", "r²SCAN relaxation of the stack in our DFT code, 10 runs (364 atoms): 320 to 1,356 s each on 16 vCPUs (AMD EPYC, Intel Xeon)."]}